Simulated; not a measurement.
{"formula": "Fe2Co3", "space_group": "C2/m", "property": "magnetic moments under pressure", "method": {"name": "r²SCAN, from cells of slightly less and more volume with the shape and atoms relaxed, at 0 K", "program": "dft", "known_error": "In our tests of r²SCAN on three strongly magnetic metals, the net moment's fall with pressure was within 12% of the measured one in two of them, but three times too small in YFe₂, and in 29 crystals whose d ln m/d ln V was 1 or more, another meta-GGA found no magnetic order in half, and typically differed by a factor of two in the rest."}, "notes": ["The remaining notes are on the crystal's structure and ground state.", "r²SCAN puts the magnetic metals Cr, Fe and Co too low in energy beside many of their compounds, so one that has been made can seem unstable, most of all where that element is among its competing phases.", "r²SCAN can give a metal moments that are too large, or that the real one lacks, and can choose the wrong order."], "caution": "The crystal's structure or ground state is in some doubt; see the notes after the results.", "structure": {"cell": {"a": 11.669, "b": 3.987, "c": 2.453, "beta": 98.22}, "sites": [["Fe", "4i", 0.398, 0, 0.6015], ["Co", "2a", 0, 0, 0], ["Co", "4i", 0.199, 0, 0.7912]], "relaxed_in": "r²SCAN", "starting_structure": "a calculated one from the Alexandria database"}, "values": {"log_moment_slope_with_log_volume": 0.44, "hydrostatic_bulk_modulus_GPa": 197}, "ground_state": {"method": "r²SCAN", "program": "dft", "energy_above_hull_meV_per_atom": 66, "magnetic_order": "ferromagnetic"}, "notes_on_the_results": {"notes": ["With 2% less and more volume (steps of 0.02 in ln V), and the shape and atoms relaxed, in the same magnetic order, the pressure changes by +4.13 and −3.76 GPa, which is a bulk modulus of 197 GPa. Each 1% of volume changes a by 0.34%, b by 0.33% and c by 0.34%, and the angles too.", "The integral of the spin density's size, which is 2.53 μB per atom, changes by −0.89% when squeezed and by +0.86% when stretched, so d ln m/d ln V is 0.44. The net moment changes by −0.082 and +0.080 μB per formula unit.", "The remaining notes are on the crystal's structure and ground state.", "Another structure of this formula, one from Alexandria in space group I4/mmm, lies 66 meV per atom below the crystal."]}, "run_times": {"this_property": ["r²SCAN relaxation in a fixed cell, 9 runs (5 atoms, 1,620 k-points, spin-polarised): from 11 s to 39 s (both of those: 3 steps) on 16 vCPUs, summing to 3.9 min."]}}